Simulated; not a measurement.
{"formula": "Cm2MoN4", "space_group": "Fddd", "property": "refractive index and optical absorption", "method": {"name": "r²SCAN by independent particles, moved to HSE06's gap, without excitons, local fields, phonons or spin–orbit coupling", "program": "dft", "known_error": "We have no test on magnets, and in our tests on 54 other crystals with direct gaps over 1.2 eV, it missed the refractive index measured below the gap by 3% on average."}, "notes": ["In a magnet one shift for all transitions is crude, and those within an ion's own shell, which colour many such crystals, are missing. If p, d or f levels of Cm form a band edge, spin–orbit coupling mixes them, which can brighten a weak or forbidden transition, though not one that parity forbids, and can shrink the spread between polarisations. r²SCAN misplaces the f levels of Cm, so the transitions from or to them are unreliable.", "Spin–orbit coupling, which is left out, narrows the band gap by an estimated 0.13 eV, and may move the onsets by as much.", "The onsets share the error of HSE06's gap. We have no test on such magnets, and in our tests on four magnetic dioxides of actinides HSE06 missed the measured gap by 0.3 eV on average.", "The remaining notes are on the crystal's structure and ground state.", "Nearly all the compounds of Cm from which the hull is built are copies of like elements' compounds, so a missing competing phase is likelier than usual.", "The gap in r²SCAN is typically 20 to 30% too narrow, by our tests.", "With spin–orbit coupling a gap in r²SCAN is usually too narrow, so it needn't be nearer the real one than the gap without.", "r²SCAN can choose the wrong magnetic order, or give one to a crystal that really has none."], "caution": "Some of these results are doubtful; see the notes after them.", "structure": {"origin_choice": 2, "cell": {"a": 6.59, "b": 10.435, "c": 12.7}, "sites": [["Cm", "16f", 0.125, 0.4345, 0.125], ["Mo", "8a", 0.125, 0.125, 0.125], ["N", "32h", 0.0355, 0.2592, 0.4487]], "relaxed_in": "r²SCAN", "starting_structure": "a guess, made by putting other elements into another crystal's structure, with its cell estimated from like compounds, by learned potentials and a fit to DFT's volumes"}, "values": {"refractive_index_at_long_wavelengths": 2.8, "electronic_permittivity": 7.83, "refractive_index_at_589_nm": 3.1, "refractive_index_at_589_nm_by_polarisation": {"along a": 3.13, "along b": 3.14, "along c": 3.02}, "birefringence_at_long_wavelengths": 0.152, "birefringence_at_589_nm": 0.122, "abbe_number": null, "onset_of_direct_absorption_at_1_per_μm_eV": 2.19, "onset_above_band_gap_eV": 0.38, "onset_of_direct_absorption_at_10_per_μm_eV": 3.05, "direct_absorption_at_589_nm_per_μm": 0.31, "efficiency_of_an_ideal_solar_cell_0.5_μm_thick_by_direct_absorption_percent": 15.5}, "ground_state": {"method": "r²SCAN", "program": "dft", "energy_above_hull_meV_per_atom": 0, "magnetic_order": "antiferromagnetic"}, "notes_on_the_results": {"notes": ["Every transition is moved up by 0.72 eV, which makes the least direct gap 1.87 eV, as in HSE06. The band gap in HSE06 is 1.80 eV, and without phonons nothing is absorbed between the two.", "The transition across r²SCAN's least direct gap, at Γ, is weak: its Kane energy 2|p|²/m is 0.02 eV, as a mean over polarisations (0.07 along a, 0.00 along b and 0.00 along c). The first transition at that point whose mean Kane energy is 1 eV or more lies 1.92 eV higher.", "Direct absorption that is under 1 per μm, but can still matter in a thick piece, begins at the least direct gap of 1.87 eV.", "Some polarisation reaches 1 per μm at 2.13 eV, and at 2.57 eV all of them do, a spread of 0.43 eV. By axis, it is first reached at 2.17 eV along a, 2.57 eV along b and 2.13 eV along c.", "Up to 9 eV, the mean ε₂, smoothed by 0.1 eV, has peaks of 9.7 at 4.1 eV and 8.2 at 6.2 eV.", "Light of 589 nm lies above the direct gap, so the index there is the real part of a complex one, which we haven't tested and which can change fast with the wavelength. The mean index rises by 0.2002 from 656 to 486 nm, for an Abbe number of 10.5, which doesn't count, since the crystal absorbs at or near those wavelengths.", "Sunlight (AM1.5G) offers 19.6 mA/cm² above the band gap of 1.80 eV, of which a film 500 nm thick on a mirror, with no reflection at its front, absorbs 11.3 by direct transitions. With only the radiative loss of a perfect absorber with that gap, a film's efficiency would be 15.5%."]}, "run_times": {"this_property": ["HSE06 single point with band energies (14 atoms, 32 k-points, bands at 2 k-points, spin-polarised): 84 s on 16 vCPUs (AMD EPYC).", "r²SCAN single point with independent-particle optics, 2 runs (14 atoms, 192 k-points, spin-polarised): 73 s (1 k-point for the optics, 77 empty bands) and 31 min (104 empty bands, k·p interpolation between the k-points) on 16 vCPUs (Intel Xeon).", "Together these used 8.9 vCPU-hours."]}}